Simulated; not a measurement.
{"formula": "Sc4SbP2", "space_group": "Cmcm", "property": "optical response and colour of a metal", "method": {"name": "r²SCAN", "program": "dft", "known_error": "In our tests on 21 metals, its reflectance near 633 nm missed the measured one by 4 percentage points in the median, but by 19 to 28 in copper, TiN and AuAl₂, and in an earlier test by 38 in VN."}, "notes": ["The spectrum is that of independent particles, without local fields or spin–orbit coupling. The free electrons' damping isn't calculated, but taken as 0.1 eV. The transitions between bands are smeared by 0.1 eV, and their lifetimes, which would smooth peaks and dips, are left out.", "A reflectance is a flat surface's at normal incidence, and the colour is that of its mirror reflection in daylight. They and ε are means over polarisations. The film is free-standing and has that mean ε, and the sunlight is AM1.5G. The sphere is far smaller than the wavelength, and a value for a range is a mean over photon energy.", "The lowest plasmon is taken as the first energy at which ε₁ rises through zero with an ε₂ under 2, or under 5 if that zero is sharp. The strongest peak of energy loss can lie far higher. Over 8 eV ε₁ often grazes zero, so the plasmon can be many eV wide, and another zero could have counted. Its energy hasn't been tested against measurement."], "structure": {"cell": {"a": 3.858, "b": 12.339, "c": 12.593}, "sites": [["Sc", "4a", 0, 0, 0], ["Sc", "4c", 0, 0.4336, 0.25], ["Sc", "8f", 0, 0.2626, 0.6168], ["Sb", "4c", 0, 0.1088, 0.25], ["P", "8f", 0, 0.3669, 0.0581]], "relaxed_in": "r²SCAN", "starting_structure": "a calculated one from the Alexandria database"}, "values": {"unscreened_plasma_energy_of_free_electrons_eV": 2.25, "least_unscreened_plasma_energy_over_polarisations_eV": 1.27, "polarisation_of_plasmon_and_onset": "along a", "lowest_plasmon_eV": 16.35, "interband_onset_eV": null, "reflectance_percent": {"450 nm": 42, "550 nm": 41, "633 nm": 37, "650 nm": 36}, "permittivity_at_633_nm": {"ε1": 11, "ε2": 9.9}, "interband_ε2": {"0.5 eV": 33, "0.75 eV": 18, "1 eV": 11, "1.25 eV": 8.4, "1.5 eV": 7.1, "2 eV": 10, "3 eV": 12, "5 eV": 8.6}, "colour_CIELAB": {"L*": 70, "a*": -4, "b*": -2, "C*": 4}, "sunlight_absorbed_by_an_opaque_piece_percent": 59, "daylight_through_a_10_nm_film_percent": 33, "width_of_hyperbolic_range_eV": 0.0, "absorption_of_a_small_sphere_in_water_um2_per_um3": {"400 to 700 nm": 12, "700 to 1350 nm": 8.3}, "mean_interband_ε2_from_800_to_2500_nm": 14}, "ground_state": {"method": "r²SCAN", "program": "dft", "energy_above_hull_meV_per_atom": 24, "magnetic_order": "none"}, "notes_on_the_results": {"notes": ["The free electrons' plasma energy is 2.25 eV (2.7 along a, 2.5 along b and 1.3 along c). The plasmon is given for light polarised along a, where the crystal conducts best. That polarisation's ε₁ first rises through zero at 1.22 eV, but with an ε₂ of 9.7 that is too damped to count as a plasmon. The lowest zero that is sharp, or has little loss, is the plasmon at 16.35 eV.", "Up to 8 eV, the mean ε₂ of the transitions between bands has a local peak of 15 at 2.5 eV. For light polarised along a, the ε₂ of the transitions between bands is already over 1 at 0.3 eV, the lowest energy that is looked at, so no onset is given. A clear window, in which it stays under 1 just above the plasmon, is looked for only where the plasmon lies under 5 eV.", "At 633 nm, depending on the polarisation, it reflects 33% along a, 39% along b and 39% along c, a contrast of 6 points.", "Between 0.5 and 5 eV, a small sphere of it in water absorbs with its most prominent peak at 1.28 eV, where its cross-section for each volume is 11 μm² per μm³ and ε is −0.26 + 7.4i for the polarisation that absorbs most. By 5 eV that cross-section has risen further, to 53. The sphere's plasmon needs ε₁ near −3.5 and a small ε₂.", "From 4.83 eV to 5.58 eV, ε₁ is negative for one polarisation and positive for another, and that is the widest of several such stretches. But to count as hyperbolic it has to be larger in size than ε₂ in both, and no such range is 0.05 eV wide. Within that stretch it comes nearest at 5.44 eV, where ε is 0.93 + 8.3i along a, −0.38 + 7.2i along b and −1.0 + 6.9i along c."]}, "run_times": {"this_property": ["r²SCAN single point with independent-particle optics (14 atoms, 192 k-points, 196 bands, k·p interpolation between the k-points): 3.1 min on 4 vCPUs (AMD EPYC)."]}}